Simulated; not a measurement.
{"formula": "Ba2Zn2In", "space_group": "Cmmm", "property": "Bader charges", "method": {"name": "r²SCAN, with Bader's analysis of the density", "program": "our DFT code", "known_error": "In our tests on over 100 crystals, our DFT code's and VASP's mean charges of an element differed by 0.01 e in the median, and by about 0.3 e at most, in perchlorates, where our DFT code's match a calculation with all the electrons."}, "notes": ["A Bader charge is not an oxidation state: in a salt it's usually smaller, and in an alloy it also counts how the atoms share the space.", "Our own script averages the atoms' charges, and gives any maximum of the density on a bond between two like atoms of a non-metal or metalloid to those atoms.", "Electrons between the atoms, as in an electride, count as an atom's unless the density has a maximum there."], "values": {"mean_charges_e": {"Ba": 1.15, "Zn": -0.6, "In": -1.09}, "mean_basin_volumes_Å3": {"Ba": 30.4, "Zn": 28.5, "In": 45.0}}, "structure": {"cell": {"a": 4.483, "b": 16.497, "c": 4.401}, "sites": [["Ba", "4i", 0, 0.119, 0], ["Zn", "4j", 0, 0.2859, 0.5], ["In", "2c", 0.5, 0, 0.5]], "relaxed_in": "r²SCAN", "starting_structure": "a calculated one from the Alexandria database"}, "ground_state": {"method": "r²SCAN", "program": "our DFT code", "energy_above_hull_meV_per_atom": 65, "magnetic_order": "none"}, "notes_on_the_results": {"notes": ["The remaining notes are on the crystal's structure and ground state.", "Another structure of this formula, one from Alexandria in space group Immm, lies 23 meV per atom below the crystal."]}, "run_times": {"this_property": ["Our DFT code, r²SCAN single point with Bader charges (5 atoms, 576 k-points): 22 s on 4 vCPUs (AMD EPYC)."]}}